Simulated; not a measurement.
{"step": "Ni(Cp)* + O* → Ni(cyclo[CCHCHCHCH])* + OH*", "abbreviations": {"Cp": "cyclopentadienyl, C5H5"}, "face": "Ni(111)", "about": "Part of a network of reactions for the thermal atomic layer deposition of Ni on itself. The slab was cut from the crystal at rev-vdW-DF2's lattice (a = 3.497 Å), and is 6.1 Å thick, with its lowest 50% of atoms held. It's a magnet in rev-vdW-DF2, with up to 0.7 μB on an atom, and the learned potentials that proposed its structures take no spin. In rev-vdW-DF2's tests of this slab with Cl, CO and an adatom, a finer k-mesh than the energies' moved an energy of adsorption by up to 0.01 eV (0.8%), a wider cell (where the site was the same) by 0.007 eV (0.4%), and more held layers by 0.01 eV (0.6%), where the percentages are of those energies' mean size. r²SCAN+rVV10 makes the clean slab a stronger magnet than rev-vdW-DF2 does (0.81 μB an atom against 0.65), and can stand apart on it: counted from CH₄ and H₂, it puts a C atom 0.48 eV higher, against at most 0.13 on the pure metals without spin.", "method": "Plane-wave PAW DFT in our DFT code. rev-vdW-DF2 made the structures and vibrations, from starts that learned potentials proposed, and r²SCAN+rVV10, optB88-vdW and RPBE are single points on those structures. optB88-vdW is close kin to rev-vdW-DF2, so their agreement shows little, and RPBE has no dispersion, so it binds large fragments too weakly. A star marks what is adsorbed. Each fragment is alone in its cell on a clean face, where a film that grows is crowded and rough. Energies are electronic, with no zero-point energy unless they say so. The slab is Ni64, with its lowest 32 atoms held, in a cell of 0.85 nm² by 22.5 Å, with a dipole correction. Its k-mesh is 2×2 shifted for structures and 3×3 shifted for energies, which are extrapolated from a Gaussian smearing of 0.2 eV. Each energy had a search for lower electronic states. rev-vdW-DF2's also tested for a magnet, and the other methods have spin only where it found one. Wavenumbers are with the slab held still, so by the reduced mass the stretch of a bond to one of its atoms is too low, by up to about half where that atom is much the lighter. Reactants and products are each at their lowest found, and apart, from runs that aren't among those timed here. Atoms count as bonded within 1.22 times the sum of their covalent radii plus 0.1 Å, and hollows of different stacking aren't told apart.", "search": "The learned potential PET-MAD began 18 scans and 40 guesses with the bonds half made, and refined the lowest, which it also tried at 24 other places. Another learned potential climbed from 32 copies of the lowest tops. DFT tried 3 of the lowest paths, and a lower one may exist. Moves between sites and conformers are taken to be faster than the step. One calculator jumped between all these structures, which is the likely cause of any warning on its trajectory's energy.", "known_errors": ["Against 15 barriers of small molecules on Ru, Rh, Ir and NiAl, derived from measurements (three are those of functionals that match molecular beams, one of them RPBE), the mean absolute error was 0.41 eV (46% of the mean size) in rev-vdW-DF2, 0.50 (55%) in r²SCAN+rVV10, 0.35 (39%) in optB88-vdW and 0.16 (18%) in RPBE. On average rev-vdW-DF2 put the 7 from the gas 0.56 eV (77%) too low, the 5 splittings on the surface 0.29 eV (31%) too low and the 3 recombinations 0.28 eV (22%) too high. In rev-vdW-DF2, 29 differences between them of over 0.2 eV (0.87 on average) were 58% off, and 86% had the right sign. So rev-vdW-DF2 missed our pass mark (0.2 eV and 25%, with differences under 50% off and 85% right in sign). RPBE met it. Trends between faces are barely tested. No measured case had a halogen, a precursor or a large ligand, or was on Mo or a silicide.", "In all 26 whole reactions that were checked against tabulated enthalpies (of metal halides, carbonyls and RuO₄), all four methods put the way from the gaseous precursor to the film too far uphill, by a mean 1.6 to 1.9 eV a molecule (47% to 57% of the mean size). Their spread doesn't show this error, and how it's shared among the steps is unknown.", "A random 162 steps were searched again on PET-MAD alone, about three times as hard and from another seed. In rev-vdW-DF2 its top was over 0.1 eV lower (about 14% of a typical barrier) in 24, and that much higher in 11. Only 10 of the lower ones were converged saddles that lead to the products, and those were at most 0.5 eV lower.", "As a test of the program alone, VASP made r²SCAN+rVV10 single points on the same structures for 1099 steps of smaller fragments without spin. Its barriers differed from our DFT code's by a mean 0.004 eV (0.6% of their mean size), and by at most 0.03."], "outcome": "The top is a saddle that was converged on DFT's forces, with a negative curvature along its mode. DFT relaxations from its two sides gave the structures before and after it. Those could stop at 0.05 eV/Å, so either may be a shelf and no true minimum.", "top_above_the_reactants_eV": {"rev-vdW-DF2": 1.46, "r²SCAN+rVV10": 1.29, "optB88-vdW": 1.53, "RPBE": 1.75, "range": "0.46 eV, 31% of their mean size (0.24 eV without RPBE)"}, "reaction_energy_eV": {"rev-vdW-DF2": 0.24, "r²SCAN+rVV10": 0.04, "optB88-vdW": 0.36, "RPBE": 1.0, "range": "0.96 eV, 234% of their mean size (0.32 eV without RPBE)", "signs": "agree"}, "rates": {"about": "By transition-state theory, at kT/h over the highest in free energy of the top and the two sides, with no tunnelling, diffusion or count of equivalent paths. Where two fragments meet, a constant is per site, and is to be multiplied by both coverages. The adsorbate's atoms vibrate harmonically on a rigid slab, with imaginary modes and those under 50 cm⁻¹ raised to that, which understates the entropy of what is loosely bound.", "°C": [200, 300, 400], "forward": {"rev-vdW-DF2_zero_point_change_to_the_top_eV": -0.19, "rev-vdW-DF2_prefactor_over_the_top_at_300_°C_per_s": "1.5e+12", "log10_rate_constant_per_s": {"rev-vdW-DF2": [-1.4, 1.0, 2.7], "r²SCAN+rVV10": [0.4, 2.5, 4.0], "optB88-vdW": [-2.1, 0.4, 2.2], "RPBE": [-4.5, -1.5, 0.6], "range": [4.9, 4.0, 3.4], "range_without_RPBE": [2.5, 2.1, 1.8]}}, "backward": {"rev-vdW-DF2_zero_point_change_to_the_top_eV": -0.1, "rev-vdW-DF2_prefactor_over_the_top_at_300_°C_per_s": "9.5e+12", "log10_rate_constant_per_s": {"rev-vdW-DF2": [1.0, 3.1, 4.6], "r²SCAN+rVV10": [0.7, 2.9, 4.4], "optB88-vdW": [1.5, 3.6, 5.0], "RPBE": [6.1, 7.3, 8.1], "range": [5.4, 4.4, 3.7], "range_without_RPBE": [0.8, 0.7, 0.6]}}}, "in_rev-vdW-DF2": {"apart": {"Ni(Cp)*": "Ni to 3 Ni", "O*": "O to 3 Ni", "Ni(cyclo[CCHCHCHCH])*": "Ni to 3 Ni; C to 1 Ni (×5)", "OH*": "O to 3 Ni"}, "along_the_path": {"before": {"eV_against_the_top_on_the_structures_mesh": -1.48, "parting_C2–H3_Å": 1.09, "forming_H3–O12_Å": 3.19, "bonded": "Ni to 4 Ni; O to 3 Ni"}, "top": {"eV_against_the_top_on_the_structures_mesh": 0.0, "parting_C2–H3_Å": 1.54, "forming_H3–O12_Å": 1.16, "bonded": "Ni to 3 Ni; C to 1 Ni; O to 3 Ni"}, "after": {"eV_against_the_top_on_the_structures_mesh": -0.61, "parting_C2–H3_Å": 4.14, "forming_H3–O12_Å": 0.97, "bonded": "Ni to 3 Ni; C to 2 Ni; O to 3 Ni"}}, "at_the_top": {"bonds_to_the_slab_Å": {"Ni1–Ni(s)": [2.28, 2.28, 2.59], "C2–Ni(s)": [2.03], "O12–Ni(s)": [1.91, 1.92, 2.07]}, "own_bonds_Å": {"Ni1–C2": 2.1, "Ni1–C4": 2.1, "C2–C4": 1.47, "Ni1–C6": 2.12, "C4–C6": 1.42, "Ni1–C8": 2.12, "C6–C8": 1.43, "Ni1–C10": 2.1, "C2–C10": 1.47, "C8–C10": 1.42, "H3–O12": 1.16}, "bader_charge_e": -0.71, "bader_charges_e": {"Ni1": 0.33, "C2": -0.34, "C4": -0.1, "C6": -0.1, "C8": -0.1, "C10": -0.1, "O12": -1.01}, "work_function_eV": {"clean": 5.33, "with_it": 4.57}, "d_band_centre_of_the_bonded_atoms_when_clean_eV": -1.46, "moment_of_the_cell_μB": {"clean": 41.45, "with_it": 41.93}, "largest_move_of_a_slab_atom_Å": 0.18, "wavenumbers_cm-1": "1231i 70 72 119 152 153 182 284 286 321 348 414 450 548 589 782 787 801 801 858 879 963 1007 1027 1039 1078 1133 1151 1248 1296 1375 1377 3098 3100 3130 3143", "structure_Å": "Ni1 0.00 0.00 1.83; C2 1.79 1.03 2.21; H3 3.09 1.78 1.85; C4 0.66 1.71 2.85; H5 0.35 2.74 2.64; C6 0.03 0.84 3.78; H7 -0.83 1.08 4.39; C8 0.75 -0.40 3.78; H9 0.52 -1.27 4.39; C10 1.82 -0.29 2.85; H11 2.55 -1.06 2.64; O12 3.99 2.31 1.35; Ni(s) 0.53 -1.18 -0.04; Ni(s) -0.76 1.06 -0.04; Ni(s) 1.73 1.00 0.18; Ni(s) 2.94 3.20 0.02; Ni(s) 4.25 0.95 0.02; Ni(s) 5.44 3.14 0.13"}}, "doubts": ["Some of these results are doubtful; see the notes after them."], "notes_on_the_results": {"doubts": ["Ni(cyclo[CCHCHCHCH])* has a ring that lies on the slab, and holds its Ni by only one carbon, so it's well on the way to splitting."]}, "run_times": ["a search for a fragment's poses with the learned potential PET-MAD (75 atoms): 596 s on 16 vCPUs (AMD EPYC).", "a search for a step's saddles with the learned potential PET-MAD (76 atoms): 1,744 s on 16 vCPUs (AMD EPYC).", "rev-vdW-DF2 search for a saddle and its ends in our DFT code, with the learned potential PET-MAD choosing the steps (76 atoms): 2,760 s on 16 vCPUs (Intel Xeon).", "rev-vdW-DF2 relaxation of a slab in our DFT code (64 atoms): 78 s on 16 vCPUs (AMD EPYC).", "rev-vdW-DF2 single point on a slab in our DFT code, with a search for lower electronic states, 3 runs (64 to 76 atoms): 145 to 168 s each on 16 vCPUs (AMD EPYC, Intel Xeon).", "r²SCAN+rVV10 single point on a slab in our DFT code, with a search for lower electronic states, 2 runs (64 to 76 atoms): 501 to 550 s each on 16 vCPUs (AMD EPYC, Intel Xeon).", "optB88-vdW single point on a slab in our DFT code, with a search for lower electronic states, 2 runs (64 to 76 atoms): 158 to 206 s each on 16 vCPUs (AMD EPYC).", "RPBE single point on a slab in our DFT code, with a search for lower electronic states, 2 runs (64 to 76 atoms): 164 to 316 s each on 16 vCPUs (AMD EPYC, Intel Xeon).", "searches for saddles and their ends with a learned potential, and not DFT (76 atoms): 14 s on one shared H100.", "rev-vdW-DF2 force constants of an adsorbate by finite differences in our DFT code, 2 runs (76 atoms): 708 to 1,383 s each on 16 vCPUs (AMD EPYC, Intel Xeon)."]}